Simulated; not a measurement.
{"material": "amorphous C₇₀H₃₀ at 1.951 g/cm³", "nominal_atomic_percent": {"C": 70.0, "H": 30.0}, "how_its_cells_were_made": "Learned potentials (NEPs) cooled 6 melts of about 127 atoms (starting temperature 4000 K) at 35 K/ps, at the stated density. Of several coolings of each, the amorphous one of lowest energy was annealed by the learned potential PET-MAD. The amorphous ones were 3 from NEP89. VASP, in r²SCAN+rVV10 without spin, then relaxed each glass's atoms at 0 K. Springs hindered gas molecules from forming while it was hot. The density is an input. So fast a quench leaves far more dangling bonds than a real film has, and the composition may really crystallise or unmix.", "cell": "Number 3 of 3. One cell's values scatter about the glass's.", "atoms_in_the_cell": {"C": 89, "H": 38}, "structure": {"method": "A learned potential's quench, last relaxed in r²SCAN+rVV10 by our DFT code.", "cubic_cell_side_angstrom": 9.804, "positions_angstrom": {"C": [[2.73, 7.31, 3.96], [7.08, 9.72, 4.02], [1.44, 3.87, 7.4], [2.03, 9.43, 0.66], [1.85, 4.82, 8.56], [9.04, 4.92, 2.21], [7.0, 0.09, 8.35], [9.04, 4.89, 7.18], [5.39, 1.78, 6.4], [5.29, 0.65, 2.53], [7.83, 0.66, 7.2], [8.1, 3.19, 0.49], [6.63, 7.89, 5.46], [0.4, 9.8, 4.53], [9.69, 1.3, 1.14], [1.43, 6.71, 3.71], [4.77, 4.76, 9.66], [6.96, 5.63, 9.41], [4.37, 6.62, 1.28], [3.52, 8.31, 3.09], [8.18, 2.1, 7.05], [3.48, 0.27, 5.84], [8.05, 0.65, 3.3], [8.74, 7.11, 3.59], [0.84, 1.69, 6.98], [3.42, 1.86, 1.53], [0.46, 0.62, 2.24], [4.98, 5.07, 3.26], [4.63, 6.68, 7.28], [4.28, 2.67, 0.83], [3.71, 3.83, 7.09], [3.69, 7.78, 1.59], [8.1, 5.71, 0.3], [2.6, 4.77, 7.24], [8.6, 6.97, 0.92], [6.17, 1.54, 1.93], [7.38, 9.04, 5.22], [5.03, 4.16, 6.97], [7.84, 8.71, 8.98], [7.7, 4.57, 6.88], [8.56, 4.55, 1.0], [1.91, 2.51, 7.29], [1.7, 9.79, 1.98], [0.87, 0.33, 6.97], [9.61, 6.06, 7.81], [7.27, 3.21, 6.94], [5.89, 3.03, 6.77], [6.61, 3.32, 0.35], [9.22, 3.97, 3.32], [3.81, 3.85, 0.18], [9.8, 9.5, 5.91], [7.7, 8.23, 0.66], [1.67, 9.58, 8.02], [8.48, 2.02, 1.32], [5.23, 5.98, 2.32], [4.42, 7.72, 6.32], [3.27, 2.49, 7.03], [8.94, 6.37, 2.34], [5.47, 5.52, 6.93], [5.7, 2.48, 0.99], [0.94, 5.97, 8.56], [4.41, 6.16, 9.75], [5.79, 9.47, 3.42], [3.05, 8.44, 0.48], [4.14, 6.94, 8.63], [3.35, 8.07, 8.94], [4.07, 1.46, 6.53], [0.59, 3.42, 3.63], [1.34, 0.19, 9.36], [0.37, 1.13, 9.66], [9.49, 2.51, 6.83], [8.35, 9.63, 6.17], [7.58, 1.42, 2.19], [2.93, 9.67, 2.81], [6.13, 4.49, 9.61], [5.22, 7.87, 5.1], [7.35, 6.72, 5.79], [7.93, 3.64, 4.0], [3.74, 4.32, 3.52], [9.5, 0.5, 3.48], [0.07, 3.84, 7.02], [4.87, 8.5, 3.9], [3.5, 8.76, 6.61], [2.78, 8.76, 7.84], [6.81, 5.64, 6.49], [2.35, 4.26, 0.09], [8.68, 6.57, 5.03], [0.38, 7.26, 3.02], [3.86, 0.8, 2.34]], "H": [[1.47, 3.64, 3.05], [8.03, 9.04, 1.31], [3.43, 6.53, 4.24], [9.59, 7.23, 0.51], [0.56, 8.12, 2.4], [1.43, 9.57, 4.31], [6.79, 0.89, 9.07], [1.22, 6.8, 9.18], [6.03, 9.5, 8.03], [1.24, 5.84, 4.33], [2.37, 2.07, 1.48], [6.07, 1.06, 5.97], [2.58, 5.68, 6.65], [9.65, 1.65, 8.89], [7.63, 7.87, 8.31], [2.98, 4.58, 2.78], [5.78, 4.88, 3.97], [9.51, 7.04, 5.56], [2.57, 7.81, 4.94], [2.5, 0.55, 5.5], [7.17, 3.41, 3.25], [2.15, 5.05, 0.84], [0.69, 2.71, 4.44], [4.06, 0.17, 4.93], [8.04, 2.8, 4.67], [8.23, 8.04, 3.4], [6.66, 8.02, 0.91], [6.51, 6.52, 9.01], [8.9, 8.94, 8.83], [3.34, 4.52, 4.52], [0.13, 8.42, 6.07], [3.91, 3.24, 3.48], [6.23, 6.41, 2.33], [8.97, 5.53, 5.03], [9.06, 6.98, 7.84], [8.52, 3.11, 9.28], [1.7, 3.43, 0.35], [7.54, 4.49, 4.54]]}}, "density": {"method": "It's an input.", "g_per_cm3": 1.95}, "pressure": {"method": "The static pressure at that density, in r²SCAN+rVV10 by our DFT code.", "known_error": "It was within 1.5 GPa of VASP's in 19 films. It depends on the quench, and isn't a prediction of a deposited film's stress.", "gpa": 5.5}, "thermal_conductivity": {"method": "Calculated by the harmonic theory of Allen and Feldman, in r²SCAN+rVV10 without spin, by our plane-wave PAW DFT code. That relaxed the cell's atoms again at its volume, to 0.003 eV/Å, and found its force constants by perturbation theory, at 500 eV and the k-point (¼, ¼, ¼). They were interpolated to 4×4×4 wavevectors. The long-ranged forces of the Born charges are left out in this cell, where the filled and empty levels at that k-point, which may be a defect's, lie within 0.5 eV, and the levels there are smeared by 0.05 eV. A mode's diffusivity sums its couplings to the others by the heat flux, and we gave that sum's delta function a Gaussian's standard deviation of 2.5 meV, which is four spacings of the lower half of the modes. The modes have Bose–Einstein statistics, and the structure is frozen at every temperature. Anharmonicity, the long free paths of sound waves, any electrons' heat and a film's interfaces are left out.", "known_error": "It failed its check, and can read far too low. For 17 films of silicon nitride, silicon and carbon at room temperature, it gave a median 0.7 of the measured value, and 0.4 to 1.0 for eight in ten. It told them apart no better than one constant does. Hydrogenated silicon came out at a third of the measured value, and a bulk diamond-like carbon at under a tenth. Three carbon films read 0.8 to 1.5 at room temperature, and 0.4 to 0.9 at 100 K.", "cautions": ["Some of these results are doubtful; see the notes after them."], "at_300_k_w_per_m_k": 1.3, "along_x_y_and_z_at_300_k_w_per_m_k": [1.63, 1.29, 0.975], "by_temperature_w_per_m_k": {"100 K": 0.385, "150 K": 0.645, "200 K": 0.891, "250 K": 1.11, "300 K": 1.3, "400 K": 1.59, "500 K": 1.79, "600 K": 1.93}, "notes_on_the_results": {"cautions": ["In this cell, halving or doubling the Gaussian changes the value at 100 K by 10%."]}}, "notes_on_the_results": {"remarks": ["3 of the 6 melts ended with crystallites or stacked layers, and are left out."]}, "run_times": ["r²SCAN+rVV10 relaxation, perturbation theory and Allen–Feldman sums in our DFT code (127 atoms): 581 s on 16 vCPUs (AMD EPYC)."]}